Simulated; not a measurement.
{"formula": "Cs2BiPaO6", "space_group": "Fm-3m", "property": "band gap", "method": {"name": "HSE06, without phonons or spin–orbit coupling, but for the values that name the coupling", "program": "dft", "known_error": "In our three tests on gaps that end in an empty f level, HSE06 without spin–orbit coupling lay 0 to 1.1 eV above the measured optical gap."}, "notes": ["HSE06's band edges were sought on its k-mesh, at points where the ground state's bands lie at or near their edges, and where its own levels pointed to a narrower gap. So a place that symmetry doesn't fix is usually taken from those bands, and is only rough.", "The change that spin–orbit coupling makes to the gap is from HSE06 made self-consistent with it.", "Coordinates of k are in the reciprocal axes of the conventional cell.", "The remaining notes are on the crystal's structure and ground state.", "Few compounds of Pa have been made, so a missing competing phase is likelier than usual."], "values": {"band_gap_eV": 2.19, "gap_type": "indirect", "valence_top_at": "near k = (0.63, 0.63, 0)", "conduction_bottom_at": "X", "least_direct_gap_eV": 2.41, "least_direct_gap_at": "X", "band_gap_with_spin_orbit_eV": 1.98, "least_direct_gap_with_spin_orbit_eV": 2.46}, "structure": {"cell": {"a": 8.715}, "sites": [["Cs", "8c", 0.25, 0.25, 0.25], ["Bi", "4a", 0, 0, 0], ["Pa", "4b", 0.5, 0.5, 0.5], ["O", "24e", 0.2488, 0, 0]], "relaxed_in": "r²SCAN", "starting_structure": "a calculated one from the Alexandria database"}, "ground_state": {"method": "r²SCAN", "program": "dft", "energy_above_hull_meV_per_atom": 26, "band_gap_eV": 1.32, "band_gap_with_spin_orbit_eV": 1.15, "magnetic_order": "none"}, "run_times": {"this_property": ["HSE06 single point with band energies, 2 runs (10 atoms): 31 s (3×3×3 k-mesh, bands at 3 k-points) and 92 s (5×5×5 k-mesh, bands at 4 k-points) on 16 vCPUs (Intel Xeon).", "HSE06+SOC single point with band energies (10 atoms, 3×3×3 k-mesh, bands at 3 k-points): 94 s on 16 vCPUs (Intel Xeon).", "Together these used 58 vCPU-minutes."]}}